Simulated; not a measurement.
{"material": "amorphous SnO₂", "defect": "Mo in place of Sn", "method": "These results are calculated by density functional theory, in the hybrid HSE06 unless a key names another functional. The film is modelled by 6 periodic cells, with no surface, which were chosen from 8 for a low energy and a wide gap. First the learned potential PET-MAD-S 1.6 quenched them from the melt at about 60 K/ps, with springs to keep hot anions from pairing. r²SCAN then aged each by keeping whichever of over 100 local disturbances lowered it, and r²SCAN+rVV10 relaxed it to zero stress. Plain r²SCAN then relaxed its atoms once more. Each site is a random Sn atom of a cell. The film only relaxes about the defect, and isn't melted or annealed with it, so an impurity that was there during growth may be bonded otherwise. Our plane-wave PAW DFT code relaxed each charge at fixed volume and spin, first in r²SCAN (500 eV) from distorted starts and from the neighbouring charges' structures, and then in HSE06 (450 eV) from the best of those, at the k-point (¼, ¼, ¼), with Γ too for the band edges. Spin–orbit coupling and zero-point motion are left out. Charged cells have Kumagai and Oba's correction, and vertical levels that of Gake et al., both in our own code, with the film's dielectric constants from perturbation theory in r²SCAN, at Γ in one to three of its cells.", "known_error": "In our tests, mostly on vacancies, H and main-group guests in oxides and nitrides, a site's thermodynamic level in HSE06 moved by 0.05 eV in VASP at the same structures (root mean square), by 0.2 in a cell four times as large, and by 0.2 with 60% more starts, which moved a mean of six sites by 0.1. Most hardly moved, and a few by 1 eV or more. Those starts moved HSE06's vertical levels by 0.4 eV, and formation energies in both HSE06 and r²SCAN by 0.2, apart from two sites in Si₃N₄. Where we compared them, HSE06's gaps of such cells lay from about 1.5 eV under measured ones (SiO₂ and AlN) to about 1 over (Nb₂O₅), so whether a level near an edge is in a real film's gap isn't settled.", "check_against_measurements": "In HSE06, eleven vertical levels in amorphous oxides were 0.9 eV from measured absorption, photoemission and detrapping energies (root mean square), which misses our bar of 0.6, though an absorption also has the attraction that these leave out. The error in a change was 1.2 eV, against 2.1 for predicting none. HSE06's thermodynamic levels in two silicate glasses failed against redox potentials in melts: under 80% of pairs were in order, and changes were worse than predicting none. A melt compensates each charge and these cells don't, and the errors follow the defect's charge, by about 1 eV for each unit.", "definitions": "A level is the Fermi level at which two relaxed charges are equal in energy, whatever barrier lies between them. A vertical level keeps the atoms of its first charge, and has no attraction between electron and hole. Each method's edges are its own highest filled and lowest empty levels of the same cell with nothing added. They can be tail states, and they and the film's own traps can lie on the miscoordinated atoms that a fast quench leaves. U is the level at which a charge gains an electron less that at which it loses one. It is given only at sites where every carrier is on or beside the defect, and the spin on the Mo changes in both steps with no bond between anions made or broken, so its mean needn't be the difference of the mean levels. A carrier counts as spread if under about half of it lies in a sphere of 15 atoms' volume. So small a cell can't hold a shallow, hydrogen-like state. A state with no unpaired electron is spin-restricted. Each method has its own state of each charge, which is the lowest that it found, except that one with a spread carrier has to be 0.7 eV lower to count, and one with a carrier trapped elsewhere 0.5 eV. Charges that weren't tried can be lower, as the film itself can trap further carriers. A bond is any contact within 0.45 Å of the covalent radii's sum that no third atom bridges at over 80°. Formation energies have the Fermi level at the method's own valence edge, and exchange atoms with bcc Mo and grey Sn. They leave out what the glass itself gained, where undoing the defect shows a gain. If the Mo held all the change, its formal valence would be the charge plus 4. An atom's spin or share is that in its Voronoi cell.", "charges_tried": ["+2", "+1", "0", "−1"], "site": "2 of 6", "place_angstrom": [2.43, 4.4, 2.45], "bonds_of_the_Sn_that_was_there_in_r2scan": "O at 1.96, O at 2.04, O at 2.06, O at 2.07, O at 2.12, O at 2.37 Å", "the_host_cells_atoms_by_number_of_bonds_in_r2scan": {"O": {"2": 4, "3": 56, "4": 10}, "Sn": {"5": 3, "6": 23, "7": 9}}, "structure_before_relaxing_made_from_the_r2scan_host": {"lattice_angstrom": [[10.684, 0.079, 0.091], [0.08, 10.885, -0.534], [0.09, -0.547, 10.943]], "positions_angstrom": {"O1": [8.54, 5.95, 9.54], "O2": [9.64, 9.65, 10.54], "O3": [2.0, 9.59, 6.61], "O4": [3.53, 5.63, 8.74], "O5": [5.87, 1.41, 10.62], "O6": [6.85, 0.11, 1.26], "O7": [3.87, 0.98, 1.04], "O8": [8.91, 6.04, 1.43], "O9": [4.25, 3.49, 10.02], "O10": [4.95, 7.93, 4.09], "O11": [1.84, 1.67, 6.07], "O12": [7.99, 8.51, 0.15], "O13": [8.83, 10.23, 6.67], "O14": [2.06, 0.23, 3.37], "O15": [10.3, 2.63, 3.07], "O16": [9.16, 7.64, 7.23], "O17": [1.13, 5.46, -0.35], "O18": [10.37, 3.08, 8.44], "O19": [6.33, 6.54, 7.89], "O20": [7.32, 1.77, 6.34], "O21": [7.61, 7.57, 5.33], "O22": [5.47, 6.43, 10.62], "O23": [8.42, 0.75, 9.79], "O24": [5.09, 8.65, 7.17], "O25": [8.56, 5.65, 3.9], "O26": [0.25, 7.4, 5.25], "O27": [2.28, 2.73, 3.47], "O28": [2.45, 8.67, 4.12], "O29": [8.01, 2.98, 4.08], "O30": [2.71, 10.86, 9.08], "O31": [10.23, 0.19, 2.75], "O32": [5.16, 9.18, 9.87], "O33": [7.83, -0.03, 3.62], "O34": [2.99, 7.88, 9.74], "O35": [8.17, 4.74, 6.55], "O36": [3.17, 7.04, 6.53], "O37": [9.96, 8.47, 2.33], "O38": [4.56, 3.54, 1.83], "O39": [2.04, 3.08, 0.85], "O40": [3.33, 5.92, 1.43], "O41": [6.21, 5.95, 1.94], "O42": [7.56, 8.81, 8.74], "O43": [4.84, 2.38, 5.44], "O44": [2.49, 4.12, 6.51], "O45": [5.7, 3.92, 7.39], "O46": [1.6, 10.46, 0.39], "O47": [0.34, 8.66, 8.39], "O48": [0.48, 5.07, 2.32], "O49": [5.03, 0.73, 3.43], "O50": [10.56, 10.27, 4.71], "O51": [9.55, 3.29, 11.33], "O52": [2.69, 5.81, 3.93], "O53": [1.7, 7.96, 1.78], "O54": [6.39, -0.06, 8.2], "O55": [0.21, 0.35, 8.24], "O56": [5.79, 5.1, 4.61], "O57": [9.85, 1.99, 6.09], "O58": [2.15, 2.53, 8.98], "O59": [0.2, 1.68, 0.08], "O60": [10.86, 7.25, 10.48], "O61": [7.4, 2.97, 1.64], "O62": [6.3, 10.06, 5.16], "O63": [7.15, 8.34, 2.58], "O64": [0.75, 5.83, 7.62], "O65": [4.14, 1.62, 8.04], "O66": [10.81, 4.8, 5.43], "O67": [3.81, -0.05, 5.98], "O68": [7.86, 2.95, 8.66], "O69": [4.33, 9.07, 1.82], "O70": [6.73, 4.84, -0.43], "Sn71": [3.39, 7.47, 2.79], "Sn72": [6.72, -0.47, 10.16], "Sn73": [9.26, 6.26, 5.73], "Sn74": [3.28, 1.38, 4.55], "Sn75": [11.27, 3.11, 10.31], "Sn76": [6.7, 6.65, 3.78], "Sn77": [5.98, 9.79, 3.19], "Sn78": [-0.05, 9.17, 6.4], "Sn79": [3.5, 9.87, 0.16], "Sn80": [9.11, 4.2, 2.53], "Sn81": [7.84, 2.51, 10.61], "Sn82": [1.68, 6.39, 9.24], "Sn83": [3.55, 2.18, -0.57], "Sn84": [7.34, 6.72, 0.41], "Sn85": [6.68, 3.61, 5.5], "Sn86": [8.7, 9.86, 1.45], "Sn87": [0.61, 3.25, 6.6], "Sn88": [1.08, 1.45, 1.98], "Sn89": [4.81, 7.34, 8.83], "Sn90": [10.78, 6.82, 1.3], "Sn91": [2.24, 0.61, 7.71], "Sn92": [4.94, 5.12, 0.56], "Sn93": [7.27, 4.88, 8.37], "Sn94": [0.85, 9.46, 3.05], "Sn95": [3.68, 8.76, 5.74], "Sn96": [0.62, 10.27, 9.58], "Sn97": [3.81, 3.76, 8.0], "Sn98": [8.89, 1.33, 7.81], "Sn99": [5.7, 1.81, 1.82], "Sn100": [1.74, 5.98, 5.78], "Sn101": [5.56, 0.88, 6.69], "Sn102": [9.27, 7.87, 9.33], "Sn103": [7.16, 8.94, 6.75], "Sn104": [9.19, 1.29, 4.32], "Mo105": [2.43, 4.4, 2.45]}}, "gap_in_hse06_ev": 2.18, "gap_in_r2scan_ev": 1.09, "levels": [{"charges": "+2/+1", "above_valence_edge_in_hse06_ev": 1.71, "below_conduction_edge_in_hse06_ev": 0.47, "above_valence_edge_in_r2scan_ev": 1.02}, {"charges": "+1/0", "above_valence_edge_in_hse06_ev": 2.68, "below_conduction_edge_in_hse06_ev": -0.51, "above_valence_edge_in_r2scan_ev": 1.93, "notes_on_hse06": ["Here it lies above the conduction edge, so charge 0 is at best metastable."]}, {"charges": "0/−1", "above_valence_edge_in_hse06_ev": null, "below_conduction_edge_in_hse06_ev": null, "notes_on_hse06": ["Here there is no value, as a carrier is spread over the cell at charge −1."]}], "vertical_levels": [{"from_charge": "+2", "to_charge": "+1", "above_valence_edge_in_hse06_ev": 2.64, "below_conduction_edge_in_hse06_ev": -0.46, "notes_on_hse06": ["Here it lies within the conduction band."]}, {"from_charge": "+1", "to_charge": "+2", "above_valence_edge_in_hse06_ev": 0.52, "below_conduction_edge_in_hse06_ev": 1.66}, {"from_charge": "0", "to_charge": "+1", "above_valence_edge_in_hse06_ev": 1.6, "below_conduction_edge_in_hse06_ev": 0.58}], "u_by_charge_in_hse06_ev": {"+1": 0.97}, "states_in_hse06": [{"charge": "+2", "unpaired_electrons": 0, "lowest_of_the_charges_tried_at_fermi_levels": "below 1.71 eV", "formation_energy_in_r2scan_ev": -3.13, "correction_included_in_hse06_ev": 0.4, "bonds_of_the_added_Mo": "O at 1.75, O at 1.79, O at 1.84, O at 1.93, O at 2.05, O at 2.41 Å", "unpaired_electrons_tried_in_either_method": [0], "starts": {"HSE06": 1, "r²SCAN": 7}, "largest_force_ev_per_angstrom": 0.018, "relaxed_positions_of_atoms_that_moved_over_0.15_angstrom": {"O8": [9.05, 5.95, 1.44], "O14": [1.99, 0.58, 3.38], "O18": [10.42, 3.22, 8.41], "O27": [2.59, 3.29, 3.87], "O28": [2.47, 8.87, 4.06], "O39": [1.96, 3.18, 1.34], "O40": [3.44, 5.83, 1.64], "O41": [6.39, 5.8, 1.95], "O48": [0.82, 5.19, 2.43], "O59": [0.4, 1.76, -0.01], "Sn80": [8.84, 4.08, 2.54], "Sn83": [3.72, 2.06, -0.83], "Sn88": [0.91, 1.46, 1.9]}}, {"charge": "+1", "unpaired_electrons": 1, "carriers": "on or beside the defect", "lowest_of_the_charges_tried_at_fermi_levels": "above 1.71 eV", "formation_energy_in_r2scan_ev": -2.12, "correction_included_in_hse06_ev": 0.13, "bonds_of_the_added_Mo": "O at 1.78, O at 1.79, O at 1.96, O at 1.98, O at 2.15, O at 2.54 Å", "atoms_with_most_spin": [{"atom": "Mo105", "spin": 0.77}], "unpaired_electrons_tried_in_either_method": [1], "starts": {"HSE06": 1, "r²SCAN": 8}, "largest_force_ev_per_angstrom": 0.033, "relaxed_positions_of_atoms_that_moved_over_0.15_angstrom": {"O14": [1.97, 0.49, 3.36], "O27": [2.56, 3.1, 3.72], "O39": [2.02, 3.05, 1.05], "O40": [3.44, 5.86, 1.62], "O41": [6.38, 5.81, 1.95], "O48": [0.76, 5.12, 2.3], "Sn80": [8.87, 4.11, 2.54], "Sn83": [3.41, 2.24, -0.44], "Sn88": [0.92, 1.48, 1.88], "Mo105": [2.4, 4.49, 2.6]}}, {"charge": "0", "unpaired_electrons": 2, "carriers": "on or beside the defect", "formation_energy_in_r2scan_ev": -0.19, "bonds_of_the_added_Mo": "O at 1.85, O at 1.96, O at 1.99, O at 2.08, O at 2.12, O at 2.52 Å", "atoms_with_most_spin": [{"atom": "Mo105", "spin": 1.56}], "other_minima": [{"uncorrected_energy_over_this_in_hse06_ev": 0.46, "unpaired_electrons": 0}], "unpaired_electrons_tried_in_either_method": [0, 2], "starts": {"HSE06": 2, "r²SCAN": 9}, "largest_force_ev_per_angstrom": 0.025, "relaxed_positions_of_atoms_that_moved_over_0.15_angstrom": {"O14": [1.98, 0.42, 3.36], "O27": [2.47, 3.04, 3.71], "O40": [3.38, 5.86, 1.57]}}, {"charge": "−1", "unpaired_electrons": 1, "carriers": "some spread over the cell", "bonds_of_the_added_Mo": "O at 1.85, O at 1.96, O at 1.99, O at 2.08, O at 2.12, O at 2.46 Å", "atoms_with_most_spin": [{"atom": "Mo105", "spin": 1.55}], "other_minima": [{"uncorrected_energy_over_this_in_hse06_ev": 0.01, "unpaired_electrons": 3}, {"uncorrected_energy_over_this_in_hse06_ev": 0.18, "unpaired_electrons": 1}], "unpaired_electrons_tried_in_either_method": [1, 3], "starts": {"HSE06": 4, "r²SCAN": 12}, "largest_force_ev_per_angstrom": 0.04, "relaxed_positions_of_atoms_that_moved_over_0.15_angstrom": {"O14": [1.98, 0.42, 3.36], "O27": [2.47, 3.05, 3.71], "Sn88": [0.96, 1.44, 1.88]}}]}